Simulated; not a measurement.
{"formula": "Fe2RhPd2", "space_group": "C2/m", "property": "magnetocrystalline anisotropy and orbital moments", "method": {"name": "r²SCAN with spin–orbit coupling, in the projected form, by second variation, summed by tetrahedra", "program": "dft", "known_error": "On 20 ferromagnetic metals in our tests, given their measured structures and orders, it had the measured easy direction for 16 and the anisotropy constant within a factor of two for 10, but another order can reverse its sign. r²SCAN has no unique form for spins that can tilt. On 60 random magnets with small cells, in the DFT code but with smearing, older PAW data and coarser k-meshes, the spin–orbit part in its multicollinear form, which we trust less, differed from the projected form's by a median of 21%, and had the other sign for 6. In the projected form, second variation came within 10% of self-consistent runs for 56 of the 58 of those that had both."}, "notes": ["The anisotropy field is 2K/M, the magnetic hardness is √(K/μ₀M²), and the bound on the energy product is for a coercivity as large as that field.", "The anisotropy is for 0 K, and includes the dipolar energy. We haven't tested the orbital moments against measurements.", "The remaining notes are on the crystal's structure and ground state.", "r²SCAN puts the magnetic metals Cr, Fe and Co too low in energy beside many of their compounds, so one that has been made can seem unstable, most of all where that element is among its competing phases.", "r²SCAN can give a metal moments that are too large, or that the real one lacks, and can choose the wrong order."], "caution": "The crystal's structure or ground state is in some doubt; see the notes after the results.", "structure": {"cell": {"a": 8.039, "b": 3.959, "c": 5.607, "beta": 129.09}, "sites": [["Fe", "4i", 0.4101, 0, 0.2118], ["Rh", "2a", 0, 0, 0], ["Pd", "4i", 0.2066, 0, 0.6224]], "relaxed_in": "r²SCAN", "starting_structure": "a calculated one from the Alexandria database"}, "values": {"anisotropy_constant_MJ_per_m3": 0.74, "anisotropy_energy_meV_per_magnetic_atom": 0.16, "easy_axis": "[1 0 0.44]", "hard_axis": "[0.28 0 1]", "direction_is_clear_of_the_k_point_error": true, "anisotropy_field_T": 1.4, "magnetic_hardness_parameter": 0.71, "bound_on_the_energy_product_kJ_per_m3": 365, "spin_magnetisation_T": 1.35, "orbital_moments_μB": {"spins along [1 0 0.44]": {"Fe": 0.066, "Rh": 0.069, "Pd": 0.037}, "spins along b": {"Fe": 0.06, "Rh": 0.064, "Pd": 0.033}}}, "ground_state": {"method": "r²SCAN", "program": "dft", "energy_above_hull_meV_per_atom": 87, "magnetic_order": "ferromagnetic"}, "notes_on_the_results": {"notes": ["Spin–orbit coupling is added to the collinear state by second variation. In r²SCAN the spin moments within atomic spheres are Fe 3.34, Rh 0.93, Pd 0.37 μB. The magnetic atoms are taken to be those of Fe.", "The easiest direction is [1 0 0.44]. Spins along b cost 0.161 meV per magnetic atom more, and along [0.28 0 1], the hardest, 0.294. The barrier between the first two is K = 0.74 MJ/m³, to within about 0.05 from the k-points and how they are summed.", "In meV per magnetic atom, the energy along b less that along [1 0 0.44] is made of +0.167 from spin–orbit coupling in second variation with smearing, +0.001 from removing the smearing and −0.007 from the dipolar fields between the atoms (without a sample's shape). Half the change in each element's spin–orbit energy is Fe +0.023, Rh +0.126, Pd +0.014. That splits what two elements cause together equally between them, and would add up to the first part if second order were exact.", "Orbital moments are means over a site's atoms, projected on orthogonalised (Löwdin) atomic orbitals, in second variation, and positive where parallel to the atom's spin.", "The dipolar part is summed over the spin density of the run without spin–orbit coupling. It leaves out each atom's field on itself, taking an atom to be all the points that lie nearest to it.", "In its projected form, r²SCAN sees the spin density only along the direction that is being tested, so a tilt of the spins away from that direction has no exchange field.", "The finest k-mesh has 4,800 points. The directions' energies are summed on it by tetrahedra, which have no smearing but converge more slowly with the k-mesh. The density, the spin and orbital moments and the elements' shares have a Gaussian smearing of 0.1 eV. The PAW data and the cutoff, of 561 eV, are the defaults of the DFT code.", "The remaining notes are on the crystal's structure and ground state.", "The ground state leaves out spin–orbit coupling, which is strong on Rh, and can change or remove the moments, and with them the order and any gap."]}, "run_times": {"this_property": ["r²SCAN single point (5 atoms, 600 k-points, spin-polarised): 31 s on 4 vCPUs (Intel Xeon).", "NumPy and SciPy, dipolar sum over the spin density: 2 s on 4 vCPUs (Intel Xeon).", "r²SCAN single point with force-theorem magnetic anisotropy, continued from the converged state (5 atoms, 600 k-points, 4,800-point k-mesh for the non-self-consistent bands, spin-polarised): 4.0 min on 4 vCPUs (Intel Xeon).", "Together these used 18 vCPU-minutes."]}}